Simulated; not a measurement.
{"formula": "Rb2IrCl4F2", "space_group": "C2/m", "property": "magnetic ordering temperature, exchange couplings and magnons", "method": {"name": "r²SCAN+rVV10 fit to collinear orders' energies, with a classical Monte Carlo", "program": "The DFT code and UppASD 6.0.2", "known_error": "On insulators in our tests, it came within a quarter of the measured ordering temperature for 8 of 17, and was mostly too high."}, "notes": ["These values belong to the calculated collinear order, which may well not be the real one, and another order would have others.", "The couplings are from the energies of collinear orders, with the relaxed crystal held. 16 runs were made, in cells of up to 36 atoms. The k-meshes have 27 to 63 points.", "The Curie–Weiss temperature is much rougher than an ordering temperature, and can have the wrong sign where couplings compete.", "A coupling's neighbours are the number of such pairs that an atom of its first site has, on average.", "With the same couplings, quantum spins S would have mean-field and Curie–Weiss temperatures (S + 1)/S times as large as these classical ones.", "The values leave out spin–orbit coupling.", "The remaining notes are on the crystal's structure and ground state.", "Without a U, the gap in r²SCAN+rVV10 of a compound with moments on an open d shell can be several times too narrow.", "The magnetic orders were compared without spin–orbit coupling, which is strong on Ir, and can change which is lowest.", "r²SCAN+rVV10 can choose the wrong magnetic order, or give one to a crystal that really has none."], "caution": "Some of these results are doubtful; see the notes after them.", "structure": {"cell": {"a": 11.464, "b": 6.818, "c": 6.922, "beta": 126.6}, "sites": [["Rb", "4i", 0.2494, 0, 0.7071], ["Ir", "2a", 0, 0, 0], ["Cl", "8j", 0.0278, 0.2406, 0.7915], ["F", "4i", 0.2075, 0, 0.2549]], "relaxed_in": "r²SCAN+rVV10", "starting_structure": "a calculated one from the Alexandria database"}, "values": {"curie_temperature_K": null, "mean_field_temperature_K": null, "curie_weiss_temperature_K": 2.5, "model_keeps_the_order": null, "magnon_bandwidth_meV": null, "mean_spins_with_what_they_induce_μB": {"Ir": 1.0}, "chief_couplings": [{"pair": "Ir–Ir", "distance_Å": 6.67, "neighbours": 4, "J_meV": 0.05}, {"pair": "Ir–Ir", "distance_Å": 6.71, "neighbours": 4, "J_meV": 0.15}, {"pair": "Ir–Ir", "distance_Å": 6.82, "neighbours": 2, "J_meV": -0.14}, {"pair": "Ir–Ir", "distance_Å": 6.92, "neighbours": 2, "J_meV": 0.07}, {"pair": "Ir–Ir", "distance_Å": 9.2, "neighbours": 2, "J_meV": -0.02}]}, "ground_state": {"method": "r²SCAN+rVV10", "program": "dft", "energy_above_hull_meV_per_atom": 28, "magnetic_order": "ferromagnetic", "kind_of_order_is_decided_in_this_method": false}, "notes_on_the_results": {"notes": ["They are fitted to E = −Σ J e·e over pairs of unit vectors, so a positive J favours parallel spins. There are 5 couplings, out to 9.2 Å, which take in those of longer bonds. The fit misses the energies by 0.01 meV per spin, where those energies span 0.82 meV per spin.", "All of one atom's couplings add up to: Ir +0.65 meV.", "Cooled in UppASD, the model ends in a spiral with a period of about 31 Å, 0.02 meV per spin below this order. That gain is 5.0% of the cooled state's energy. In that state the Ir–Ir pairs at 6.71 Å that are parallel in this order have a mean cosine of +0.77, and the Ir–Ir pairs at 6.82 Å that are parallel in this order have a mean cosine of +0.17. The gain is under twice what the fit misses its own energies by, so it doesn't show which state is really lower.", "In a classical Monte Carlo (UppASD) the cooled state orders at 1.5 K, against 2.6 K in mean field. Since that state isn't the collinear order that was calculated, neither of its temperatures is given as a value.", "The remaining notes are on the crystal's structure and ground state.", "The magnetic order is undecided, since the lowest states are too close to rank with confidence.", "The gap depends on the order: in r²SCAN+rVV10 and on the same k-points, another state, with opposed spins and no net moment, has a gap that is 0.12 eV wider."]}, "run_times": {"this_property": ["r²SCAN+rVV10 single point, 16 runs (spin-polarised): from 8 s (18 atoms, 54 k-points) to 66 s (36 atoms, 36 k-points) on 16 vCPUs, summing to 5.2 min.", "UppASD, classical Heisenberg Monte Carlo temperature scan with the model's ground state (1 spin and 7 couplings per cell, supercells of some thousands of spins): 29 s on 16 vCPUs (AMD EPYC).", "Together these used 92 vCPU-minutes."]}}